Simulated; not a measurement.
{"formula": "Ba2AgSi3", "space_group": "Fddd", "property": "point defect", "of": {"defect": "Ba vacancy", "site": ["Ba", "16g", 0.125, 0.125, 0.0006]}, "method": {"name": "r²SCAN supercell at one k-point, searched from several starting structures in PBEsol, corrected for its size, and set against HSE06's band edges", "program": "VASP 6.6.1, with our DFT code for the band edges and the permittivity, and pydefect 0.10.1 for the correction", "known_error": "This sort of defect wasn't checked systematically, but donors' levels deeper than 0.1 eV were 0.4 eV from measured ones on average, and anion vacancies' 0.6 eV; formation energies were 0.5 eV off for Schottky and Frenkel pairs, nearly all in halides, and a like calculation of neutral oxygen vacancies was 0.8 eV off; those tests had no host whose gap r²SCAN closes."}, "notes": ["Aligned by the mean electrostatic potential, HSE06's valence-band top lies 0.11 eV below r²SCAN's, and its conduction-band bottom 0.01 eV below r²SCAN's, whose gap is 0.07 eV with the supercell's settings. Unless it is said below, a deep level stays put while those edges move, so its depth changes by that edge's shift.", "The remaining notes are on the crystal's structure and ground state.", "In an intermetallic compound, boride, carbide or silicide of a transition metal, the gap in r²SCAN can be too wide as well as too narrow."], "caution": "Some of these results are doubtful; see the notes after them.", "values": {"host_band_gap_eV": 0.17, "stable_charges": [0, -1, -2], "transition_levels": [{"charges": "0/-1", "above_valence_band_eV": 0.01, "below_conduction_band_eV": 0.16, "kind": "shallow acceptor"}, {"charges": "-1/-2", "above_valence_band_eV": 0.04, "below_conduction_band_eV": 0.13, "kind": "shallow acceptor"}], "formation_energy_with_fermi_level_at_valence_band_top_eV": {"0": 1.9, "-1": 1.9, "-2": 1.94}, "formation_energy_with_fermi_level_in_mid_gap_eV": 1.77, "growth_for_these_energies": {"favours_the_defect": "most", "chemical_potentials_from_elements_at_0_K_eV": {"Ba": -1.55}, "in_equilibrium_with": ["elemental Ag", "elemental Si"]}, "opposite_growth": {"chemical_potentials_from_elements_at_0_K_eV": {"Ba": -0.34}, "in_equilibrium_with": ["solid BaAg₂ from the Materials Project", "solid BaSi from the Materials Project"], "adds_to_formation_energy_eV": 1.21}}, "structure": {"origin_choice": 2, "cell": {"a": 8.615, "b": 14.934, "c": 19.893}, "sites": [["Ba", "16g", 0.125, 0.125, 0.0006], ["Ba", "16g", 0.125, 0.125, 0.5004], ["Ag", "16f", 0.125, 0.292, 0.125], ["Si", "16f", 0.125, 0.4653, 0.125], ["Si", "32h", 0.114, 0.2953, 0.878]], "relaxed_in": "r²SCAN", "starting_structure": "a measured one from the Crystallography Open Database"}, "ground_state": {"method": "r²SCAN", "program": "our DFT code", "energy_above_hull_meV_per_atom": 0, "magnetic_order": "none"}, "notes_on_the_results": {"notes": ["Charges from +2 to −2 were calculated, in a supercell of 72 atoms whose images lie 12.4 Å apart. There, at one mean-value k-point, away from Γ, VASP relaxed nine defect structures with PBEsol, and then, with r²SCAN, the best at each charge that the defect held. A relaxation stops, often at its first step in the second functional, once it is predicted to gain under 4 meV more in the first or 8 meV in the second, and that gain is counted. One that runs out of steps may have up to 50 meV left. The size correction (after Kumagai and Oba) uses a static permittivity of 27 to 41 by axis, from our DFT code's perturbation theory with r²SCAN. That functional gives this crystal a direct gap of only 0.11 eV, so the permittivity is a rough one, from a coarse k-mesh that avoids the points of high symmetry. Of two sites it is on the one that is lowest at a charge of 0, by 0.27 eV in PBEsol. Its other charges were started only there, and on another site its levels may differ.", "The level (0/−1) is shallow: no deeper state of its hole was found by a search that began in PBEsol, and a hydrogen-like model with a calculated band mass of 0.65 free-electron masses binds it by under 0.01 eV. The level (−1/−2) is shallow: no deeper state of its hole was found by a search that began in PBEsol, and a hydrogen-like model with a calculated band mass of 0.65 free-electron masses binds it by roughly 0.035 eV.", "At a charge of −2, its 4 nearest Ag (at first 3.52 Å away) move by under 0.05 Å on average, and its 8 nearest Si (at first 3.51 to 3.59 Å away) move about 0.05 Å outwards.", "The remaining notes are on the crystal's structure and ground state.", "Learned potentials relaxed some other structures of this formula and put them higher, and DFT didn't calculate them, so one may still be lower."]}, "run_times": {"this_property": ["Our DFT code, r²SCAN single point (24 atoms, 3×3×3 k-mesh): 19 s on 4 vCPUs (AMD EPYC).", "Our DFT code, HSE06 single point with band energies, 3 runs (24 atoms, 45 k-points): from 5.8 min (bands at 2 k-points) to 7.0 min (bands at 4 k-points) on 32 vCPUs (AMD EPYC), summing to 19 min.", "Our DFT code, r²SCAN single point with band energies (24 atoms, 45 k-points, bands at 4 k-points): 13 s on 16 vCPUs (AMD EPYC).", "Our DFT code, r²SCAN DFPT permittivity and Born charges with their ground state (24 atoms, 3×3×3 k-mesh): 11 min on 16 vCPUs (AMD EPYC).", "Our DFT code, r²SCAN DFPT Γ-point phonons with their ground state (24 atoms, 3×3×3 k-mesh): 77 min on 16 vCPUs (AMD EPYC).", "pydefect, finite-size charge corrections, 7 runs: 2 to 3 s each on 4 vCPUs, summing to 15 s.", "Its runs, timed or not, include those on the perfect crystal, and any on an element, but not those behind its hull of competing phases."]}}